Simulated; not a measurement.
{"formula": "Ca2MgRhO6", "space_group": "P2_1/c", "property": "effective masses", "method": {"name": "r²SCAN without spin–orbit coupling or phonons, as the bare bands' conductivity masses, averaged over each edge's carriers at 300 K", "program": "The DFT code and BoltzTraP2 26.3.1", "known_error": "We have no test on magnets or on bands as narrow as its holes', whose masses depend strongly on the functional, and whose real carriers often hop as small polarons."}, "notes": ["A carrier's mass is the harmonic mean over directions.", "The distance to the next band is the least at one k-point, among the states within 0.1 eV of the edge.", "The masses are averaged over magnetic domains.", "The moments are held in their order, which a real crystal may have lost at 300 K. Another order, even of nearly the same energy, can halve or double a heavy mass.", "The remaining notes are on the crystal's structure and ground state.", "r²SCAN can choose the wrong magnetic order, or give one to a crystal that really has none."], "caution": "Some of these results are doubtful; see the notes after them.", "structure": {"cell": {"a": 5.367, "b": 5.535, "c": 9.337, "beta": 124.97}, "sites": [["Ca", "4e", 0.2618, 0.0562, 0.7487], ["Mg", "2a", 0, 0, 0], ["Rh", "2d", 0.5, 0, 0.5], ["O", "4e", 0.1692, 0.0252, 0.258], ["O", "4e", 0.2551, 0.6958, 0.0445], ["O", "4e", 0.3562, 0.2135, 0.0484]], "relaxed_in": "r²SCAN", "starting_structure": "a calculated one from the Alexandria database"}, "values": {"electron_mass_mₑ": 1.0, "electron_masses_by_direction_mₑ": {"at 12° from the normal to the ab plane": 0.69, "along b": 1.2, "at 12° from a": 1.4}, "electron_density_of_states_mass_mₑ": 2.1, "effective_density_of_conduction_states_at_300_K_per_cm3": 7.8e+19, "distance_to_the_next_conduction_band_of_its_spin_eV": 0.29, "hole_mass_mₑ": 3.4, "hole_masses_by_direction_mₑ": {"along b": 3.0, "at 7° from the normal to the ab plane": 3.0, "at 7° from a": 4.5}, "hole_density_of_states_mass_mₑ": 3.0, "effective_density_of_valence_states_at_300_K_per_cm3": 1.3e+20, "distance_to_the_next_valence_band_of_its_spin_eV": 0.04}, "ground_state": {"method": "r²SCAN", "program": "dft", "energy_above_hull_meV_per_atom": 23, "magnetic_order": "antiferromagnetic"}, "notes_on_the_results": {"notes": ["The gap of these bands, 0.35 eV, is well under HSE06's, 1.35, but HSE06 can overstate the gaps of such compounds, so either may be the nearer.", "The real crystal may be a metal, without these band edges.", "The magnetic cell is twice as large as the crystal's primitive cell. That folds the bands, so the next band can be the same one, brought from another wavevector.", "The remaining notes are on the crystal's structure and ground state.", "Without a U, the gap in r²SCAN of a compound with moments on an open d shell can be several times too narrow.", "The ground state leaves out spin–orbit coupling, which is strong on Rh, and can change or remove the moments, and with them the order and any gap."]}, "run_times": {"this_property": ["r²SCAN single point with band energies, 5 runs (40 atoms, 96 k-points, spin-polarised): from 96 s (bands at 68 k-points) to 2.8 min (bands at 320 k-points) on 16 vCPUs (AMD EPYC), summing to 11 min.", "BoltzTraP2, band interpolation and Boltzmann transport (40 atoms, 28 bands, 594 irreducible k-points): 14 s on 4 vCPUs (AMD EPYC).", "Together these used 3.1 vCPU-hours."]}}